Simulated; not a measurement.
{"material": "amorphous Hf₇₁Al₂₉ oxynitride with 10% N", "nominal_atomic_percent": {"Al": 10.48, "Hf": 25.66, "N": 6.39, "O": 57.47}, "how_its_cells_were_made": "The learned potential PET-MAD-S 1.6 cooled 6 melts of about 99 atoms (starting temperature 4100 to 4500 K) at 90 to 99 K/ps, with its pressure corrected to DFT's, to 45% of their starting temperature, and then to 300 K in a few ps. VASP, in r²SCAN+rVV10 without spin, then relaxed each glass's atoms and volume at 0 K. Springs kept the hot anions from pairing. So fast a quench leaves more disorder than a real glass has, and the composition may really crystallise or unmix.", "cell": "Number 2 of 6. One cell's values scatter about the glass's.", "atoms_in_the_cell": {"Al": 11, "Hf": 26, "N": 7, "O": 58}, "structure": {"method": "A learned potential's quench, last relaxed in r²SCAN+rVV10 by our DFT code.", "cubic_cell_side_angstrom": 10.598, "positions_angstrom": {"Al": [[10.29, 3.74, 5.95], [6.95, 0.25, 7.55], [5.05, 4.23, 8.95], [6.3, 10.55, 3.4], [7.55, 3.82, 2.96], [5.0, 4.62, 2.69], [6.67, 5.66, 5.12], [2.44, 7.55, 7.36], [10.59, 9.58, 6.83], [8.7, 8.66, 2.45], [5.71, 7.6, 2.82]], "Hf": [[7.98, 8.79, 5.61], [2.78, 4.36, 6.29], [4.38, 9.38, 5.6], [8.36, 1.14, 10.53], [9.66, 5.97, 3.42], [3.48, 10.16, 9.15], [9.19, 1.03, 4.78], [0.45, 6.66, 0.47], [5.72, 7.37, 7.86], [7.82, 5.49, 0.16], [6.48, 9.05, 0.25], [0.41, 10.29, 1.02], [5.22, 1.78, 1.0], [0.43, 5.01, 8.59], [10.4, 3.0, 2.59], [3.35, 9.37, 1.93], [3.68, 7.04, 10.35], [2.57, 3.92, 0.65], [1.12, 9.1, 4.19], [0.31, 1.81, 8.73], [2.42, 6.34, 3.12], [7.91, 3.46, 7.67], [5.42, 2.62, 5.65], [9.2, 8.56, 9.4], [2.72, 1.64, 3.42], [2.37, 1.26, 6.6]], "N": [[8.95, 2.36, 8.99], [7.55, 7.39, 9.83], [4.73, 6.0, 9.03], [4.79, 8.12, 1.25], [3.35, 2.51, 5.23], [4.11, 7.69, 6.61], [1.15, 3.25, 7.01]], "O": [[2.28, 1.11, 8.66], [2.6, 8.24, 9.01], [6.52, 4.82, 1.69], [0.01, 4.33, 4.33], [4.26, 3.64, 7.42], [1.02, 5.18, 2.02], [6.45, 1.93, 7.38], [5.07, 8.66, 9.3], [5.5, 6.12, 3.76], [10.28, 0.07, 9.58], [6.23, 9.36, 6.8], [10.06, 9.68, 5.16], [9.95, 1.48, 1.2], [2.13, 7.63, 1.41], [6.45, 4.35, 6.28], [8.02, 5.08, 4.2], [9.02, 4.39, 2.01], [8.66, 7.63, 4.08], [4.26, 3.27, 10.26], [4.02, 3.06, 2.21], [1.73, 10.48, 2.7], [8.94, 2.63, 5.98], [0.46, 1.7, 4.12], [8.5, 2.3, 3.34], [2.05, 5.65, 10.14], [3.09, 8.29, 3.76], [2.59, 10.55, 5.0], [0.75, 7.08, 4.01], [5.96, 3.46, 3.81], [9.38, 6.93, 1.65], [6.88, 4.41, 9.2], [10.55, 6.98, 8.98], [9.7, 5.11, 10.22], [3.74, 5.5, 1.63], [9.51, 4.78, 7.22], [3.11, 5.12, 4.47], [9.19, 8.66, 7.36], [1.41, 8.65, 6.45], [5.73, 0.82, 4.84], [1.86, 5.89, 7.31], [7.44, 10.32, 9.2], [3.97, 0.07, 7.17], [2.4, 10.18, 0.32], [4.9, 0.42, 10.23], [1.66, 2.55, 1.89], [8.21, 0.18, 6.33], [8.0, 10.1, 3.78], [5.68, 8.94, 4.01], [10.34, 9.28, 2.65], [6.48, 0.16, 1.65], [8.61, 9.64, 0.72], [7.14, 8.02, 1.97], [7.02, 7.01, 6.21], [0.39, 0.67, 6.94], [4.24, 0.52, 2.59], [7.02, 2.43, 0.61], [0.18, 8.56, 0.11], [1.14, 3.35, 9.83]]}}, "density": {"method": "The volume that VASP's r²SCAN+rVV10 gave after the learned potential's quench.", "known_error": "It was 4% from the measured density (root mean square) in 45 oxide glasses and dense films.", "g_per_cm3": 8.32}, "thermal_conductivity": {"method": "Calculated by the harmonic theory of Allen and Feldman, in r²SCAN+rVV10 without spin, by our plane-wave PAW DFT code. That relaxed the cell's atoms again at its volume, to 0.003 eV/Å, and found its force constants by perturbation theory, at 500 eV and Γ. They were interpolated to 4×4×4 wavevectors, with the long-ranged forces of the Born charges. A mode's diffusivity sums its couplings to the others by the heat flux, and we gave that sum's delta function a Gaussian's standard deviation of 1.2 meV, which is four spacings of the lower half of the modes. The modes have Bose–Einstein statistics, and the structure is frozen at every temperature. Anharmonicity, the long free paths of sound waves, any electrons' heat and a film's interfaces are left out.", "known_error": "It usually reads low, and it failed its check on films. For about 55 bulk oxide glasses at room temperature, it gave a median 0.8 of the measured value, and 0.65 to 1.1 for eight in ten. About a quarter of those were measured as diffusivities, which we multiplied by our own heat capacities. For 19 oxide and nitride films the median was 0.8 too, but that range was 0.5 to 1.6, and it predicted the changes between one laboratory's films no better than assuming none. In–Zn and In–Ga–Zn oxides read 0.45 to 0.75, and no oxide of Hf or Zr could be checked. Other temperatures are nearly unchecked, and the cold values can be much lower still, as Si₃N₄'s was at 100 K.", "at_300_k_w_per_m_k": 0.833, "along_x_y_and_z_at_300_k_w_per_m_k": [0.861, 0.826, 0.812], "by_temperature_w_per_m_k": {"100 K": 0.37, "150 K": 0.53, "200 K": 0.661, "250 K": 0.76, "300 K": 0.833, "400 K": 0.927, "500 K": 0.981, "600 K": 1.01}}, "dielectric_response": {"method": "Perturbation theory in r²SCAN+rVV10 by our DFT code, on a shifted 2×2×2 mesh, with the ions' part from the harmonic modes at Γ. One soft mode can dominate that part in a cell.", "known_error": "These weren't themselves checked against measurements. In 356 oxide cells both constants were a median 2% above those of a method in VASP, whose static constant erred by about 25% against measured oxides. That one was 1.6 to 1.8 times too high for five of nine films with much La or Zr, and only 0.4 to 0.6 of the four highest measured constants, those of Nb₂O₅, SrTa₂O₆, LaLuO₃ and a bismuth borate.", "electronic_dielectric_constant": 4.36, "static_dielectric_constant": 18.0, "mean_born_charges_e": {"Al": 3.03, "Hf": 4.81, "N": -2.97, "O": -2.38}}, "run_times": ["r²SCAN+rVV10 relaxation, perturbation theory with a field and Allen–Feldman sums in our DFT code (102 atoms): 788 s on 16 vCPUs (AMD EPYC)."]}